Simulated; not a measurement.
{"formula": "Ca5Ga2Sb", "space_group": "I4/mcm", "property": "electric field gradients and quadrupole couplings", "method": {"name": "r²SCAN", "program": "dft", "known_error": "In our tests on 74 crystals, none a known magnet or with a U, 83 quadrupole couplings lay typically 10% from the measured ones, but small ones can be far off, and in four salts with nearly degenerate d orbitals Fe's Mössbauer splittings were mostly 1.6 to 3 times too large."}, "notes": ["Spin–orbit coupling is left out, which can move the gradients at and beside Sb. In our tests it moved some heavy elements' by next to nothing, and Bi's in Bi₂Se₃ by over half.", "The gradients are those of the magnetic state, whose order, uneven filling of the orbitals or slight distortion can give a site a gradient or an asymmetry that the structure's symmetry forbids."], "caution": "Some of these results are doubtful; see the notes after them.", "structure": {"cell": {"a": 8.065, "c": 14.413}, "sites": [["Ca", "4c", 0, 0, 0], ["Ca", "16l", 0.1753, 0.6753, 0.1379], ["Ga", "8h", 0.3872, 0.8872, 0], ["Sb", "4a", 0, 0, 0.25]], "relaxed_in": "r²SCAN", "starting_structure": "a calculated one from the Alexandria database"}, "values": {"sites": null}, "ground_state": {"method": "r²SCAN", "program": "dft", "energy_above_hull_meV_per_atom": 10, "magnetic_order": "ferromagnetic", "kind_of_order_is_decided_in_this_method": false}, "notes_on_the_results": {"notes": ["The gradients are for atoms at rest. Vzz is the tensor's principal value of largest size, in 10²¹ V/m², and η its asymmetry. C_Q is the size of eQVzz/h, for ¹²¹Sb, which has spin 5/2 and Q = −543 mb (Stone, IAEA, INDC(NDS)-0833, 2021). A site's number counts its element's sites in the structure's order. None is given as a value, since a gradient at Sb didn't settle.", "The gradient at Sb didn't settle, since its Vzz of about −1.01 changes by 0.90 on a coarser mesh of k-points.", "Vzz at other sites: Ca1 +3.73, Ca2 −1.25, Ga +5.26. Vzz at Ga is unsure, since it changes much with the k-points.", "At another element's site that isn't called unsure, a coarser mesh of k-points may change the gradient by up to a quarter, or by 0.04 × 10²¹ V/m² where it is small.", "The remaining notes are on the crystal's structure and ground state.", "The magnetic order is undecided, since the lowest states are too close to rank with confidence. DFT often gives a metal weak moments that the real one lacks, so this one's may not be real."]}, "run_times": {"this_property": ["r²SCAN single point with electric field gradients, 2 runs (16 atoms, spin-polarised): 62 s (200 k-points) and 81 s (432 k-points) on 16 vCPUs (AMD EPYC)."]}}